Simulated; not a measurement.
{"formula": "Sr2CdRhO6", "space_group": "P2_1/c", "property": "electric field gradients and quadrupole couplings", "method": {"name": "r²SCAN", "program": "dft", "known_error": "In our tests on 74 crystals, none a known magnet or with a U, 83 quadrupole couplings lay typically 10% from the measured ones, but small ones can be far off, and in four salts with nearly degenerate d orbitals Fe's Mössbauer splittings were mostly 1.6 to 3 times too large."}, "notes": ["The gradients are for atoms at rest. Vzz is the tensor's principal value of largest size. A coupling is the size of eQVzz/h, for the isotope's tabulated quadrupole moment Q (Stone, IAEA, INDC(NDS)-0833, 2021). A site's number counts its element's sites in the structure's order.", "The gradients are those of the magnetic state, whose order, uneven filling of the orbitals or slight distortion can give a site a gradient or an asymmetry that the structure's symmetry forbids. Where it makes a site's atoms differ, the largest is given. An NQR line leaves out the hyperfine field of that order, which would split it.", "The remaining notes are on the crystal's structure and ground state.", "r²SCAN can choose the wrong magnetic order, or give one to a crystal that really has none."], "caution": "The crystal's structure or ground state is in some doubt; see the notes after the results.", "structure": {"cell": {"a": 5.698, "b": 5.832, "c": 9.876, "beta": 125.01}, "sites": [["Sr", "4e", 0.26, 0.0482, 0.7496], ["Cd", "2a", 0, 0, 0], ["Rh", "2d", 0.5, 0, 0.5], ["O", "4e", 0.1884, 0.0242, 0.2697], ["O", "4e", 0.2663, 0.6878, 0.0397], ["O", "4e", 0.3618, 0.2279, 0.0458]], "relaxed_in": "r²SCAN", "starting_structure": "a calculated one from the Alexandria database"}, "values": {"sites": {"Sr": {"Vzz_1e21_V_per_m2": -4.13, "asymmetry": 0.37, "isotope": "87Sr", "quadrupole_coupling_size_MHz": 30.4, "highest_NQR_line_MHz": 5.02}, "Cd": {"Vzz_1e21_V_per_m2": -1.65, "asymmetry": 0.39}, "Rh": {"Vzz_1e21_V_per_m2": -0.4, "asymmetry": 0.39}, "O1": {"Vzz_1e21_V_per_m2": 9.59, "asymmetry": 0.1, "Vzz_axis": "towards a neighbouring Rh", "isotope": "17O", "quadrupole_coupling_size_MHz": 5.94, "highest_NQR_line_MHz": 1.78}, "O2": {"Vzz_1e21_V_per_m2": 9.44, "asymmetry": 0.02, "Vzz_axis": "towards a neighbouring Rh", "isotope": "17O", "quadrupole_coupling_size_MHz": 5.84, "highest_NQR_line_MHz": 1.75}, "O3": {"Vzz_1e21_V_per_m2": 9.6, "asymmetry": 0.03, "Vzz_axis": "towards a neighbouring Rh", "isotope": "17O", "quadrupole_coupling_size_MHz": 5.94, "highest_NQR_line_MHz": 1.78}}}, "ground_state": {"method": "r²SCAN", "program": "dft", "energy_above_hull_meV_per_atom": 4, "magnetic_order": "antiferromagnetic"}, "notes_on_the_results": {"notes": ["By Löwdin's projections, O1's p orbital along the axis of Vzz holds 1.52 electrons, and the two across it 1.71 each on average; O2's p orbital along the axis of Vzz holds 1.52 electrons, and the two across it 1.71 each on average; O3's p orbital along the axis of Vzz holds 1.51 electrons, and the two across it 1.72 each on average. These counts move charge from anions to cations, so they compare only between sites with like neighbours, and to about 0.03 electron. In our tests such counts followed large changes of a gradient, but not always those of about 10%.", "The remaining notes are on the crystal's structure and ground state.", "Without a U, the gap in r²SCAN of a compound with moments on an open d shell can be several times too narrow.", "The ground state leaves out spin–orbit coupling, which is strong on Rh, and can change or remove the moments, and with them the order and any gap."]}, "run_times": {"this_property": ["r²SCAN single point with electric field gradients (40 atoms, 96 k-points, spin-polarised): 2.0 min on 16 vCPUs (Intel Xeon).", "r²SCAN single point (40 atoms, 96 k-points, spin-polarised): 4.0 min on 16 vCPUs (Intel Xeon).", "Together these used 96 vCPU-minutes."]}}